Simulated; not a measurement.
{"formula": "ZrCoIrGa", "space_group": "F-43m", "property": "Mössbauer parameters", "of": {"nucleus": "193Ir"}, "method": {"name": "r²SCAN", "program": "dft", "known_error": "These runs use the DFT code's usual PAW data, as the ground state did."}, "notes": ["The hyperfine field rests on the calculated magnetic order, leaves out its orbital and dipolar parts, which can be as large, and isn't given as a value. It has hardly been tested at this nucleus, and may be several times off.", "Spin–orbit coupling is left out, which can move the gradients at and beside Ir. In our tests it moved some heavy elements' by next to nothing, and Bi's in Bi₂Se₃ by over half.", "The gradients are those of the magnetic state, whose order, uneven filling of the orbitals or slight distortion can give a site a gradient or an asymmetry that the structure's symmetry forbids.", "The remaining notes are on the crystal's structure and ground state.", "r²SCAN puts the magnetic metals Cr, Fe and Co too low in energy beside many of their compounds, so one that has been made can seem unstable, most of all where that element is among its competing phases.", "r²SCAN can give a metal moments that are too large, or that the real one lacks, and can choose the wrong order."], "values": {"sites": {"Ir": {"isomer_shift_mm_per_s": 0.74, "quadrupole_splitting_mm_per_s": -0.14, "Vzz_1e21_V_per_m2": -0.92, "asymmetry": 0, "Vzz_axis": "along ⟨100⟩", "contact_hyperfine_field_T": null}}}, "structure": {"cell": {"a": 6.229}, "sites": [["Zr", "4a", 0, 0, 0], ["Co", "4c", 0.25, 0.25, 0.25], ["Ir", "4d", 0.75, 0.75, 0.75], ["Ga", "4b", 0.5, 0.5, 0.5]], "relaxed_in": "r²SCAN", "starting_structure": "a calculated one from the Open Quantum Materials Database"}, "ground_state": {"method": "r²SCAN", "program": "dft", "energy_above_hull_meV_per_atom": 35, "magnetic_order": "antiferromagnetic"}, "notes_on_the_results": {"notes": ["The parameters are for atoms at rest. Velocities are for the γ ray of 73 keV. The splitting has the sign of eQVzz, for the ground level's tabulated quadrupole moment Q of +751 mb (Stone, IAEA, INDC(NDS)-0833, 2021).", "At Ir, a coarser mesh of k-points changes the quadrupole splitting by 0.03 mm/s.", "At Ir the calculation gives a contact hyperfine field of size 22.3 T.", "By Löwdin's projections in the DFT code, Ir's d orbitals hold 8.05 electrons, and dxy + dx²−y² − (dxz + dyz)/2 − dz² is −0.01, with z along the axis of Vzz. These counts move charge from anions to cations, so they compare only between sites with like neighbours, and to about 0.03 electron. A positive imbalance makes Vzz more positive, but uneven p orbitals, which aren't counted, often outweigh it.", "The isomer shift is against Ir metal, from the density at the nucleus by a straight line that is fitted to the measured shifts of 7 sites. So few sites make the known error itself unsure, and five of them are complex ions, which we calculated in salts of our own choice.", "The structure's symmetry would allow no gradient at Ir, but the magnetic order, or a distortion too slight to be shown, breaks that symmetry."]}, "run_times": {"this_property": ["r²SCAN single point with electric field gradients (8 atoms, 3,042 k-points, spin-polarised): 2.2 min on 16 vCPUs (Intel Xeon).", "r²SCAN single point with electric field gradients on a coarser k-mesh as a check (8 atoms, 1,536 k-points, spin-polarised): 4.1 min on 4 vCPUs (Intel Xeon).", "r²SCAN single point (8 atoms, 720 k-points, spin-polarised): 2.1 min on 4 vCPUs (Intel Xeon).", "Together these used 59 vCPU-minutes."]}}